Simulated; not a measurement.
{"formula": "Na8SnSi6O18", "space_group": "R-3m", "property": "dielectric response", "method": {"name": "r²SCAN perturbation theory, at 0 K", "program": "dft", "known_error": "In our tests against measurements, in r²SCAN, electronic permittivities of main-group and closed-shell compounds were typically 4% too high (65 crystals), and static ones under 20 were 4% off (85, mostly measured at room temperature)."}, "notes": ["The indices and the reflectance, at normal incidence, hold well below the gap and above the vibrations, and the polarisability is by Clausius and Mossotti's relation. A single permittivity is a mean over directions, and the single index and the reflectance follow from the mean electronic permittivity. The principal indices are listed lowest first, and the birefringence is their spread.", "Tensors have x along a and y in the plane of a and b, and a Born tensor is that of the atom at its site's listed position, with a row for each direction of the field. An element's sites are numbered in the structure's order.", "The listed frequencies are harmonic, at Γ and transverse, with each degenerate set given once. Stability away from Γ wasn't calculated.", "The values leave out spin–orbit coupling.", "The remaining notes are on the crystal's structure and ground state.", "The gap in r²SCAN is typically 20 to 30% too narrow, by our tests."], "values": {"static_permittivity": 9.0, "electronic_permittivity": 2.54, "ionic_permittivity": 6.46, "refractive_index": 1.59, "principal_refractive_indices": [1.591, 1.594, 1.594], "birefringence": 0.003, "reflectance_below_the_gap": 0.052, "electronic_polarisability_Å3_per_formula_unit": 32.1, "static_permittivity_tensor": [[10.4, 0, 0], [0, 10.4, 0], [0, 0, 6.17]], "electronic_permittivity_tensor": [[2.54, 0, 0], [0, 2.54, 0], [0, 0, 2.53]], "born_charges_e": [{"site": "Na1", "mean": 1.06, "tensor": [[1.02, 0, 0], [0, 1.02, 0], [0, 0, 1.16]]}, {"site": "Na2", "mean": 1.07, "tensor": [[1.08, 0, 0], [0, 1.03, -0.11], [0, -0.08, 1.1]]}, {"site": "Na3", "mean": 1.1, "tensor": [[1.14, 0, 0], [0, 1.03, -0.05], [0, -0.12, 1.12]]}, {"site": "Sn", "mean": 4.09, "tensor": [[4.2, 0, 0], [0, 4.2, 0], [0, 0, 3.86]]}, {"site": "Si", "mean": 3.13, "tensor": [[3.19, 0.02, 0.17], [0.02, 3.22, -0.1], [0.37, -0.22, 2.99]]}, {"site": "O1", "mean": -1.88, "tensor": [[-1.19, 0, 0], [0, -2.62, 1.04], [0, 0.9, -1.83]]}, {"site": "O2", "mean": -1.8, "tensor": [[-2.29, 0.58, -0.25], [0.58, -1.62, 0.14], [-0.47, 0.27, -1.48]]}, {"site": "O3", "mean": -1.58, "tensor": [[-1.48, 0.04, 0.19], [0.04, -1.44, -0.11], [0.19, -0.11, -1.83]]}], "infrared_active_frequencies_cm-1": [84, 106, 108, 111, 138, 148, 149, 165, 169, 179, 185, 223, 237, 250, 260, 272, 275, 287, 365, 391, 419, 431, 444, 535, 541, 607, 935, 948, 1034, 1035, 1071, 1106], "permittivity_that_each_adds": [1.78, 0.74, 0.0, 0.14, 0.05, 0.13, 0.24, 0.22, 0.34, 0.3, 0.15, 0.0, 0.05, 0.35, 0.32, 0.06, 0.0, 0.26, 0.01, 0.04, 0.01, 0.17, 0.4, 0.03, 0.08, 0.05, 0.29, 0.06, 0.05, 0.0, 0.05, 0.09], "other_optical_frequencies_cm-1": [37, 82, 98, 112, 146, 148, 182, 193, 194, 264, 266, 268, 271, 280, 298, 314, 326, 408, 418, 430, 435, 508, 545, 586, 678, 714, 900, 969, 1035, 1046, 1081, 1095], "highest_polar_longitudinal_frequency_cm-1": 1182}, "structure": {"cell": {"a": 10.195, "c": 13.205}, "sites": [["Na", "6c", 0, 0, 0.2433], ["Na", "9d", 0.5, 0, 0.5], ["Na", "9e", 0.5, 0, 0], ["Sn", "3a", 0, 0, 0], ["Si", "18h", 0.1522, 0.8478, 0.5692], ["O", "18g", 0.2578, 0, 0.5], ["O", "18h", 0.0894, 0.9106, 0.099], ["O", "18h", 0.1125, 0.8875, 0.6761]], "relaxed_in": "r²SCAN", "starting_structure": "a calculated one from the Materials Project"}, "ground_state": {"method": "r²SCAN", "program": "dft", "energy_above_hull_meV_per_atom": 0, "magnetic_order": "none"}, "notes_on_the_results": {"notes": ["Of the 6.46 that the ions add to the mean permittivity, 1.78 comes from the vibration at 84 cm⁻¹ (kinetic energy 53% Na and 44% O) and 0.74 from that at 106 cm⁻¹ (73% Na and 23% O). The polar vibrations' mean frequency, weighted by what each adds and taken over inverse squares, is 127 cm⁻¹.", "The lowest optical vibration's kinetic energy is 82% O and 18% Si, and the highest one's 68% O and 32% Si.", "The structure's symmetry forbids piezoelectricity."]}, "run_times": {"this_property": ["r²SCAN DFPT Γ-point phonons, permittivity and Born charges with their ground state (33 atoms, 3×3×3 k-mesh, further k-points of its own for the field's response): 57 s on 16 vCPUs (AMD EPYC)."]}}